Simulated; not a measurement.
{"formula": "LaAgBiO", "space_group": "P4/nmm", "property": "optical response and colour of a metal", "method": {"name": "r²SCAN", "program": "dft", "known_error": "In our tests on 21 metals, its reflectance near 633 nm missed the measured one by 4 percentage points in the median, but by 19 to 28 in copper, TiN and AuAl₂, and in an earlier test by 38 in VN."}, "notes": ["The spectrum is that of independent particles, without local fields or spin–orbit coupling. The free electrons' damping isn't calculated, but taken as 0.1 eV. The transitions between bands are smeared by 0.1 eV, and their lifetimes, which would smooth peaks and dips, are left out.", "A reflectance is a flat surface's at normal incidence, and the colour is that of its mirror reflection in daylight. They and ε are means over polarisations. The film is free-standing and has that mean ε, and the sunlight is AM1.5G. The sphere is far smaller than the wavelength, and a value for a range is a mean over photon energy. The dip is the lowest clear local minimum from 390 to 750 nm, and its place is only rough.", "r²SCAN puts the filled d bands of Ag too high, so any transitions from them begin too low, in a true metal by some tenths of an eV. r²SCAN misplaces the f levels of La, so the transitions from or to them are unreliable.", "The lowest plasmon is taken as the first energy at which ε₁ rises through zero with an ε₂ under 2, or under 5 if that zero is sharp. The strongest peak of energy loss can lie far higher."], "values": {"unscreened_plasma_energy_of_free_electrons_eV": 4.14, "least_unscreened_plasma_energy_over_polarisations_eV": 0.41, "polarisation_of_plasmon_and_onset": "across c", "lowest_plasmon_eV": 1.85, "interband_onset_eV": null, "width_of_clear_window_above_plasmon_eV": 0.0, "reflectance_percent": {"450 nm": 38, "550 nm": 21, "633 nm": 20, "650 nm": 21}, "permittivity_at_633_nm": {"ε1": 5.6, "ε2": 1.6}, "dip_in_reflectance": {"wavelength_nm": 610, "reflectance_percent": 20}, "interband_ε2": {"0.5 eV": 6.3, "0.75 eV": 4.8, "1 eV": 6.3, "1.25 eV": 2.5, "1.5 eV": 2.0, "2 eV": 1.4, "3 eV": 19, "5 eV": 6.6}, "colour_CIELAB": {"L*": 54, "a*": 8, "b*": -23, "C*": 24}, "sunlight_absorbed_by_an_opaque_piece_percent": 54, "daylight_through_a_10_nm_film_percent": 71, "width_of_hyperbolic_range_eV": 0.66, "absorption_of_a_small_sphere_in_water_um2_per_um3": {"400 to 700 nm": 8.1, "700 to 1350 nm": 19}, "mean_interband_ε2_from_800_to_2500_nm": 4.3}, "structure": {"origin_choice": 2, "cell": {"a": 4.136, "c": 10.993}, "sites": [["La", "2c", 0.25, 0.25, 0.3914], ["Ag", "2a", 0.75, 0.25, 0], ["Bi", "2c", 0.25, 0.25, 0.8093], ["O", "2b", 0.75, 0.25, 0.5]], "relaxed_in": "r²SCAN", "starting_structure": "a calculated one from the Alexandria database"}, "ground_state": {"method": "r²SCAN", "program": "dft", "energy_above_hull_meV_per_atom": 77, "magnetic_order": "none"}, "notes_on_the_results": {"notes": ["The free electrons' plasma energy is 4.14 eV (5.1 across c and 0.4 along c). The plasmon is given for light polarised across c, where the crystal conducts best. With the transitions between bands, the lowest plasmon lies at 1.85 eV, where that polarisation's ε₁ rises through zero and ε₂, with the free electrons' part, is 2.0. By axis, the lowest plasmons are: 1.85 eV across c and none under 8 eV (a zero at 4.10 eV is too damped) along c.", "Up to 8 eV, the mean ε₂ of the transitions between bands has local peaks of 22 at 3.1 eV, 9.1 at 4.4 eV and 4.5 at 6.9 eV. For light polarised across c, the ε₂ of the transitions between bands is already over 1 at 0.3 eV, the lowest energy that is looked at, so no onset is given. It is over 1 at the plasmon, so no clear window, in which it would stay under 1, opens there.", "At 633 nm, by axis, ε is 1.1 + 2.1i across c and 15 + 0.52i along c. Depending on the polarisation, it reflects 12% across c and 34% along c, a contrast of 22 points.", "Between 0.5 and 5 eV, a small sphere of it in water absorbs with its most prominent peak at 1.63 eV, where its cross-section for each volume is 45 μm² per μm³ and ε is −3.0 + 2.5i for the polarisation that absorbs most. By 5 eV that cross-section has risen further, to 66. The sphere's plasmon needs ε₁ near −3.5 and a small ε₂.", "From 0.3 eV, the lowest energy that is looked at, to 0.96 eV the crystal is hyperbolic: ε₁ is negative for one polarisation and positive for another, and in both larger in size than ε₂. The loss matters least at 0.48 eV, where ε is −105 + 30i across c and 18 + 5.2i along c. Its upper end is set by the positive ε₁, and just beyond it ε is 12 + 13i along c. The next widest such range is from 1.22 to 1.68 eV."]}, "run_times": {"this_property": ["r²SCAN single point with independent-particle optics (8 atoms, 324 k-points, 162-point k-mesh for the optics, 129 bands, k·p interpolation between the k-points): 94 s on 4 vCPUs (Intel Xeon)."]}}